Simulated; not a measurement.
{"formula": "C6H4CdN2O4S3", "space_group": "P2_12_12_1", "property": "electric field gradients and quadrupole couplings", "method": {"name": "r²SCAN+rVV10", "program": "dft", "known_error": "In our tests on 74 crystals, 83 quadrupole couplings of various elements lay typically 10% from the measured ones, and within 25% four times in five, though small ones can be far off."}, "notes": ["The gradients are for atoms at rest. Vzz is the tensor's principal value of largest size. A coupling is the size of eQVzz/h, for the isotope's tabulated quadrupole moment Q (Stone, IAEA, INDC(NDS)-0833, 2021). A site's number counts its element's sites in the structure's order.", "Our tests had no ²H, and no ¹⁴N in a molecule. Where water or a CH₃, NH₃ or NH₄ group turns, a measured coupling is an average, and can be far smaller.", "The remaining notes are on the crystal's structure and ground state.", "The gap in r²SCAN+rVV10 is typically 20 to 30% too narrow, by our tests."], "caution": "Some of these results are doubtful; see the notes after them.", "values": {"sites": {"Cd": {"Vzz_1e21_V_per_m2": 6.84, "asymmetry": 0.59}, "C1": {"Vzz_1e21_V_per_m2": -1.28, "asymmetry": 0.6}, "C2": {"Vzz_1e21_V_per_m2": 3.15, "asymmetry": 0.39}, "C3": {"Vzz_1e21_V_per_m2": 3.89, "asymmetry": 0.3}, "C4": {"Vzz_1e21_V_per_m2": 3.72, "asymmetry": 0.16}, "C5": {"Vzz_1e21_V_per_m2": 3.0, "asymmetry": 0.32}, "C6": {"Vzz_1e21_V_per_m2": -1.55, "asymmetry": 0.07}, "O1": {"Vzz_1e21_V_per_m2": -10.3, "asymmetry": 0.97, "isotope": "17O", "quadrupole_coupling_size_MHz": 6.4, "highest_NQR_line_MHz": 1.7}, "O2": {"Vzz_1e21_V_per_m2": -10.5, "asymmetry": 0.77, "isotope": "17O", "quadrupole_coupling_size_MHz": 6.49, "highest_NQR_line_MHz": 1.78}, "O3": {"Vzz_1e21_V_per_m2": -10.4, "asymmetry": 0.65, "isotope": "17O", "quadrupole_coupling_size_MHz": 6.42, "highest_NQR_line_MHz": 1.8}, "O4": {"Vzz_1e21_V_per_m2": -11.9, "asymmetry": 0.71, "isotope": "17O", "quadrupole_coupling_size_MHz": 7.37, "highest_NQR_line_MHz": 2.05}, "N1": {"Vzz_1e21_V_per_m2": -8.64, "asymmetry": 0.66, "Vzz_axis": "at 46° to its shortest bond (to C)", "isotope": "14N", "quadrupole_coupling_size_MHz": 4.27, "highest_NQR_line_MHz": 3.91}, "N2": {"Vzz_1e21_V_per_m2": -7.54, "asymmetry": 0.55, "Vzz_axis": "at 46° to its shortest bond (to C)", "isotope": "14N", "quadrupole_coupling_size_MHz": 3.73, "highest_NQR_line_MHz": 3.31}, "H1": {"Vzz_1e21_V_per_m2": 2.65, "asymmetry": 0.04, "isotope": "2H", "quadrupole_coupling_size_MHz": 0.183, "highest_NQR_line_MHz": 0.139}, "H2": {"Vzz_1e21_V_per_m2": 2.65, "asymmetry": 0.06, "isotope": "2H", "quadrupole_coupling_size_MHz": 0.183, "highest_NQR_line_MHz": 0.14}, "H3": {"Vzz_1e21_V_per_m2": 2.74, "asymmetry": 0.07, "isotope": "2H", "quadrupole_coupling_size_MHz": 0.189, "highest_NQR_line_MHz": 0.145}, "H4": {"Vzz_1e21_V_per_m2": 2.64, "asymmetry": 0.04, "isotope": "2H", "quadrupole_coupling_size_MHz": 0.183, "highest_NQR_line_MHz": 0.139}, "S1": {"Vzz_1e21_V_per_m2": 15.3, "asymmetry": 0.51, "isotope": "33S", "quadrupole_coupling_size_MHz": 25.7, "highest_NQR_line_MHz": 13.4}, "S2": {"Vzz_1e21_V_per_m2": -23.9, "asymmetry": 0.76, "isotope": "33S", "quadrupole_coupling_size_MHz": 40.1, "highest_NQR_line_MHz": 21.9}, "S3": {"Vzz_1e21_V_per_m2": -29.0, "asymmetry": 0.62, "isotope": "33S", "quadrupole_coupling_size_MHz": 48.7, "highest_NQR_line_MHz": 25.8}}}, "structure": {"cell": {"a": 4.687, "b": 8.027, "c": 25.666}, "sites": [["Cd", "4a", 0.1962, 0.1616, 0.4377], ["C", "4a", 0.0166, 0.8376, 0.3623], ["C", "4a", 0.0527, 0.6141, 0.4387], ["C", "4a", 0.0853, 1.0043, 0.0212], ["C", "4a", 0.1196, 0.2213, 0.6317], ["C", "4a", 0.2241, 0.807, 0.1826], ["C", "4a", 0.2207, 0.0984, 0.7847], ["O", "4a", 0.0402, 0.3698, 0.4909], ["O", "4a", 0.1318, 0.6671, 0.8725], ["O", "4a", 0.1914, 0.9489, 0.4985], ["O", "4a", 0.2413, 0.3036, 0.5967], ["N", "4a", 0.1468, 0.0054, 0.8248], ["N", "4a", 0.2031, 0.958, 0.3682], ["H", "4a", 0.0211, 0.8705, 0.1763], ["H", "4a", 0.1536, 0.5404, 0.4082], ["H", "4a", 0.181, 0.6838, 0.1989], ["H", "4a", 0.2165, 0.6864, 0.4589], ["S", "4a", 0.0144, 0.7597, 0.2994], ["S", "4a", 0.0446, 0.077, 0.7258], ["S", "4a", 0.207, 0.2583, 0.0894]], "relaxed_in": "r²SCAN+rVV10", "starting_structure": "a measured one from the Crystallography Open Database"}, "ground_state": {"method": "r²SCAN+rVV10", "program": "dft", "energy_above_hull_meV_per_atom": 262, "magnetic_order": "none"}, "notes_on_the_results": {"notes": ["By Löwdin's projections, N1's p orbital along the axis of Vzz holds 1.53 electrons, and the two across it 1.12 each on average; N2's p orbital along the axis of Vzz holds 1.53 electrons, and the two across it 1.13 each on average. These counts move charge from anions to cations, so they compare only between sites with like neighbours, and to about 0.03 electron. In our tests such counts followed large changes of a gradient, but not always those of about 10%.", "Where the asymmetry is near 1, Vzz's sign and axis say little."]}, "run_times": {"this_property": ["r²SCAN+rVV10 single point with electric field gradients (80 atoms, 48 k-points): 60 s on 16 vCPUs (AMD EPYC).", "r²SCAN+rVV10 single point (80 atoms, 48 k-points): 80 s on 16 vCPUs (AMD EPYC).", "Together these used 37 vCPU-minutes."]}}